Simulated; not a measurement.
{"formula": "BaPuCl4", "space_group": "C2/c", "property": "band gap", "method": {"name": "HSE06, without phonons or spin–orbit coupling", "program": "dft", "known_error": "We have no test on such magnets, and in our tests on four magnetic dioxides of actinides HSE06 missed the measured gap by 0.3 eV on average."}, "notes": ["Spin–orbit coupling, which is left out, splits the 5f bands of plutonium, and may change this gap markedly.", "HSE06 with spin–orbit coupling isn't set up here for magnets.", "Coordinates of k are in the reciprocal axes of the conventional cell.", "The remaining notes are on the crystal's structure and ground state.", "A partly filled 5f shell has several states in r²SCAN, and a calculation can end in one that is up to 0.1 eV per atom above the lowest, with another gap and another ranking of the magnetic orders. In our tests, r²SCAN put plutonium's dihalides, Pu₂Cl₅ and Pu₂Br₅ 50 to 150 meV per atom below mixtures of the metal and the trihalide. That is doubtful, since a study of the phase diagram of Pu and PuCl₃ found no lower chloride (Los Alamos report LADC-5728).", "r²SCAN puts the filled 5f levels of plutonium too high and the empty ones too low, so the real gap may be much wider than r²SCAN's, as it was by 1.5 to 2 eV in our tests of three dioxides.", "The ground state's two gaps alone don't show whether spin–orbit coupling has inverted the bands.", "r²SCAN+rVV10 can choose the wrong magnetic order, or give one to a crystal that really has none."], "caution": "Some of these results are doubtful; see the notes after them.", "structure": {"cell": {"a": 9.168, "b": 13.304, "c": 6.617, "beta": 121.75}, "sites": [["Ba", "4e", 0, 0.1374, 0.25], ["Pu", "4e", 0, 0.5021, 0.25], ["Cl", "8f", 0.1109, 0.3275, 0.5766], ["Cl", "8f", 0.2045, 0.0602, 0.7784]], "relaxed_in": "r²SCAN+rVV10", "starting_structure": "a calculated one from the Alexandria database"}, "values": {"band_gap_eV": 1.49, "gap_type": "direct", "valence_top_at": "zone-boundary point k = (0, 1, 0)", "conduction_bottom_at": "zone-boundary point k = (0, 1, 0)", "least_direct_gap_eV": 1.49, "band_gap_with_spin_orbit_eV": null}, "ground_state": {"method": "r²SCAN+rVV10", "program": "dft", "energy_above_hull_meV_per_atom": 6, "band_gap_eV": 0.64, "band_gap_with_spin_orbit_eV": 0.33, "magnetic_order": "ferromagnetic", "kind_of_order_is_decided_in_this_method": false}, "notes_on_the_results": {"notes": ["Both edges belong to the majority spin.", "HSE06's state is the lower of two that were found with the d or f orbitals filled differently, by 13 meV per atom.", "The remaining notes are on the crystal's structure and ground state.", "The ground state's moments on plutonium are the spins alone, without the orbital moments that spin–orbit coupling brings. The real moments on plutonium, and their order, may be quite different, or they may vanish.", "The magnetic order is undecided, since the lowest states are too close to rank with confidence.", "A run with spin–orbit coupling can settle in several states, so it was started both afresh and from the saved density of a run without the coupling. The start from the density gives the values with the coupling, since it ended 7 meV per Pu atom below the fresh start, which had a gap of 0.49 eV. These starts can't rule out a still lower state. Each run that read the density was on the DFT code, and its time includes a repeat of the run that saved it."]}, "run_times": {"this_property": ["HSE06 single point with band energies, 2 runs (12 atoms, 24 k-points, bands at 3 k-points, spin-polarised): 4.1 to 12 min each on 16 vCPUs (Intel Xeon).", "PBEsol+U single point, 2 runs (12 atoms, 12 k-points, spin-polarised): 11 to 12 s each on 4 vCPUs (Intel Xeon).", "PBEsol+U search for the lowest filling of the orbitals (12 atoms, 12 k-points, spin-polarised, light settings): 26 s on 4 vCPUs (Intel Xeon).", "Together these used 4.3 vCPU-hours."]}}